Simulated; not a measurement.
{"formula": "Eu(OH)Br·2H2O", "space_group": "P4/nmm", "property": "refractive index and optical absorption", "method": {"name": "r²SCAN+rVV10 by independent particles, moved to HSE06's gap, without excitons, local fields, phonons or spin–orbit coupling", "program": "dft", "known_error": "We have no test on magnets, and in our tests on 54 other crystals with direct gaps over 1.2 eV, it missed the refractive index measured below the gap by 3% on average."}, "notes": ["The onsets share the error of HSE06's gap. In our tests on three rock-salt chalcogenides of divalent europium, HSE06's gap was 1 to 1.5 eV narrower than the measured one, and we have no test on its other compounds.", "The remaining notes are on the crystal's structure and ground state.", "r²SCAN can make the volume of a compound of divalent Eu 5% too small.", "r²SCAN puts europium's filled 4f states too high, so the real gap may be much wider than r²SCAN's.", "r²SCAN+rVV10 can choose the wrong magnetic order, or give one to a crystal that really has none."], "caution": "Some of these results are doubtful; see the notes after them.", "structure": {"origin_choice": 2, "cell": {"a": 4.366, "c": 11.215}, "sites": [["Eu", "2c", 0.25, 0.25, 0.1879], ["O", "2c", 0.25, 0.25, 0.5614], ["O", "4f", 0.75, 0.25, 0.3186], ["H", "2c", 0.25, 0.25, 0.4757], ["H", "8i", 0.25, 0.5667, 0.6267], ["Br", "2c", 0.25, 0.25, 0.9056]], "relaxed_in": "r²SCAN+rVV10", "starting_structure": "a calculated one from the Open Quantum Materials Database"}, "values": {"refractive_index_at_long_wavelengths": 1.73, "electronic_permittivity": 2.98, "refractive_index_at_589_nm": 1.75, "refractive_index_at_589_nm_by_polarisation": {"across c": 1.76, "along c": 1.74}, "birefringence_at_long_wavelengths": 0.02, "birefringence_at_589_nm": 0.024, "abbe_number": 36, "onset_of_direct_absorption_at_1_per_μm_eV": 3.92, "onset_above_band_gap_eV": 0.55, "onset_of_direct_absorption_at_10_per_μm_eV": 4.5, "direct_absorption_at_589_nm_per_μm": 0, "efficiency_of_an_ideal_solar_cell_0.5_μm_thick_by_direct_absorption_percent": 0.2}, "ground_state": {"method": "r²SCAN+rVV10", "program": "dft", "energy_above_hull_meV_per_atom": 0, "magnetic_order": "ferromagnetic", "kind_of_order_is_decided_in_this_method": false}, "notes_on_the_results": {"notes": ["Every transition is moved up by 2.20 eV, which makes the least direct gap 3.39 eV, as in HSE06. That is also its band gap, to within 0.02 eV.", "The transition across r²SCAN+rVV10's least direct gap, at Γ, is forbidden or nearly so: its Kane energy 2|p|²/m is under 0.01 eV. No transition at that point up to 3.0 eV higher has a mean Kane energy of 1 eV.", "Direct absorption that is under 1 per μm, but can still matter in a thick piece, begins at the least direct gap of 3.39 eV.", "The polarisations' onsets lie close together: their spread, from where one reaches 1 per μm to where all do, is 0.07 eV.", "Up to 10 eV, the mean ε₂, smoothed by 0.1 eV, has peaks of 1.0 at 5.2 eV and 4.2 at 9.5 eV.", "The shift exceeds the gap that it corrects, so the strength of the absorption near the edge is uncertain. Where that absorption is strong, the index is uncertain too, even at long wavelengths. In a magnet one shift for all transitions is crude, and those within an ion's own shell, which colour many such crystals, are missing. Local fields would lower the index and the absorption most for light polarised perpendicular to its layers. In our tests on four layered semiconductors, that index less the one within the layers was 0.2 to 0.6 too high, so a large birefringence may be half the real one, and a small one many times too small or of the wrong sign. r²SCAN+rVV10 misplaces the f levels of Eu, so the transitions from or to them are unreliable.", "The remaining notes are on the crystal's structure and ground state.", "The magnetic order is undecided, since the lowest states are too close to rank with confidence.", "The gap depends on the order: in r²SCAN+rVV10 and on the same k-points, another state, with opposed spins and no net moment, has a gap that is 0.09 eV wider."]}, "run_times": {"this_property": ["HSE06 single point with band energies (20 atoms, 36 k-points, bands at 3 k-points, spin-polarised): 14 s on 16 vCPUs (AMD EPYC).", "r²SCAN+rVV10 single point with independent-particle optics (20 atoms, 196 k-points, 98-point k-mesh for the optics, 129 bands, k·p interpolation between the k-points, spin-polarised): 24 s on 16 vCPUs (AMD EPYC).", "r²SCAN+rVV10 single point with independent-particle optics (20 atoms, 196 k-points, 1 k-point for the optics, 49 empty bands, spin-polarised): 26 s on 16 vCPUs (Intel Xeon).", "Together these used 17 vCPU-minutes."]}}